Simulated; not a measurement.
{"formula": "ScSnF7", "space_group": "P2_1", "property": "dielectric response", "method": {"name": "r²SCAN perturbation theory, at 0 K", "program": "dft", "known_error": "In our tests against measurements, in r²SCAN, electronic permittivities under 5, in transition metals' compounds, were typically 10% off (4 crystals), and static ones under 20 were 4% off (85, mostly measured at room temperature)."}, "notes": ["The indices and the reflectance, at normal incidence, hold well below the gap and above the vibrations, and the polarisability is by Clausius and Mossotti's relation. A single permittivity is a mean over directions, and the single index and the reflectance follow from the mean electronic permittivity. The principal indices are listed lowest first, and the birefringence is their spread.", "Tensors have x along a and y in the plane of a and b, and a Born tensor is that of the atom at its site's listed position, with a row for each direction of the field. An element's sites are numbered in the structure's order.", "The listed frequencies are harmonic, at Γ and transverse, with each degenerate set given once. Stability away from Γ wasn't calculated.", "The static permittivity is for a cell that keeps its shape, so it leaves out any part from a piezoelectric strain.", "The values leave out spin–orbit coupling.", "The remaining notes are on the crystal's structure and ground state.", "The gap of a halide in r²SCAN is typically 25 to 35% too narrow, by our tests."], "values": {"static_permittivity": 8.22, "electronic_permittivity": 2.34, "ionic_permittivity": 5.88, "refractive_index": 1.53, "principal_refractive_indices": [1.518, 1.532, 1.54], "birefringence": 0.021, "reflectance_below_the_gap": 0.044, "electronic_polarisability_Å3_per_formula_unit": 8.76, "static_permittivity_tensor": [[8.29, 0, -1.04], [0, 8.09, 0], [-1.04, 0, 8.29]], "electronic_permittivity_tensor": [[2.31, 0, 0], [0, 2.37, 0], [0, 0, 2.35]], "born_charges_e": [{"site": "Sc", "mean": 3.99, "tensor": [[3.76, -0.15, 0.06], [0.21, 4.22, 0.04], [0.04, -0.01, 3.98]]}, {"site": "Sn", "mean": 4.01, "tensor": [[4.1, -0.15, -0.05], [0.15, 4.04, 0.04], [-0.03, 0, 3.89]]}, {"site": "F1", "mean": -1.26, "tensor": [[-0.79, 0.33, -0.28], [0.31, -1.53, 0.83], [-0.19, 0.74, -1.45]]}, {"site": "F2", "mean": -1.11, "tensor": [[-1.29, -0.62, 0.15], [-0.64, -1.29, 0.13], [0.14, 0.13, -0.76]]}, {"site": "F3", "mean": -1.11, "tensor": [[-1.28, 0.6, 0.17], [0.62, -1.3, -0.11], [0.15, -0.11, -0.74]]}, {"site": "F4", "mean": -1.15, "tensor": [[-0.69, 0.03, 0.01], [-0.02, -0.67, 0.02], [0.02, 0, -2.09]]}, {"site": "F5", "mean": -1.0, "tensor": [[-0.93, 0.03, 0.3], [0, -0.7, 0], [0.26, 0.03, -1.36]]}, {"site": "F6", "mean": -1.18, "tensor": [[-1.43, 0.71, -0.17], [0.73, -1.39, 0.18], [-0.18, 0.2, -0.73]]}, {"site": "F7", "mean": -1.19, "tensor": [[-1.45, -0.74, -0.19], [-0.75, -1.38, -0.18], [-0.2, -0.19, -0.75]]}], "infrared_active_frequencies_cm-1": [40, 68, 72, 81, 93, 109, 136, 150, 152, 158, 159, 166, 175, 184, 189, 190, 196, 216, 220, 225, 228, 232, 235, 240, 256, 259, 264, 278, 282, 287, 307, 318, 330, 336, 365, 373, 382, 421, 461, 461, 467, 470, 538, 540, 548, 550, 581, 588, 598, 630, 650], "permittivity_that_each_adds": [0.06, 0.0, 0.24, 0.06, 0.0, 0.04, 0.0, 0.53, 0.1, 0.01, 0.53, 0.05, 0.11, 0.03, 0.04, 0.04, 0.14, 0.09, 0.79, 0.01, 0.55, 0.21, 0.01, 0.64, 0.37, 0.0, 0.0, 0.05, 0.02, 0.06, 0.02, 0.12, 0.06, 0.0, 0.0, 0.01, 0.0, 0.14, 0.0, 0.07, 0.0, 0.05, 0.0, 0.23, 0.02, 0.23, 0.14, 0.0, 0.01, 0.0, 0.0], "other_optical_frequencies_cm-1": [], "highest_polar_longitudinal_frequency_cm-1": 665}, "structure": {"cell": {"a": 5.666, "b": 5.449, "c": 7.939, "beta": 104.25}, "sites": [["Sc", "2a", 0.1457, 0, 0.1868], ["Sn", "2a", 0.3229, -0.0012, 0.7289], ["F", "2a", 0.0205, 0.2567, 1.0009], ["F", "2a", 0.0421, 0.7745, 0.7009], ["F", "2a", 0.1199, 0.2972, 0.7126], ["F", "2a", 0.2743, 0.9902, 0.4772], ["F", "2a", 0.3831, 0.9777, 0.9811], ["F", "2a", 0.3828, 0.7041, 0.2529], ["F", "2a", 0.4529, 0.2168, 0.2626]], "relaxed_in": "r²SCAN", "starting_structure": "a guess, made by putting other elements into another crystal's structure, and relaxing or resizing it with learned potentials"}, "ground_state": {"method": "r²SCAN", "program": "dft", "energy_above_hull_meV_per_atom": 5, "magnetic_order": "none"}, "notes_on_the_results": {"notes": ["Of the 5.88 that the ions add to the mean permittivity, 0.79 comes from the vibration at 220 cm⁻¹ (kinetic energy 73% F, 17% Sc and 10% Sn), 0.64 from that at 240 cm⁻¹ (51% F and 47% Sc) and 0.55 from that at 228 cm⁻¹ (83% F). The lowest vibration that adds 0.1 or more is at 72 cm⁻¹ (90% F), and adds 0.24. The polar vibrations' mean frequency, weighted by what each adds and taken over inverse squares, is 181 cm⁻¹. That leaves out those under 72 cm⁻¹, which together add only 0.06.", "The lowest optical vibration's kinetic energy is 95% F, and the highest one's 98% F.", "The remaining notes are on the crystal's structure and ground state.", "The crystal lies 5 meV per atom above another structure of this formula, one built by analogy with a form of SmSnF₇, in space group P2_1/c."]}, "run_times": {"this_property": ["r²SCAN DFPT Γ-point phonons, permittivity and Born charges with their ground state (18 atoms, 36 k-points, further k-points of its own for the field's response): 49 s on 16 vCPUs (Intel Xeon)."]}}